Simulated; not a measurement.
{"material": "amorphous SiO₂/largely crystalline HfO₂ with an oxide layer of 75% Ga and 25% Mo", "family": "dipole layers between amorphous silica and largely crystalline hafnia", "design": {"dopant": "Mo", "codopant": "Ga", "share": 75}, "added_cations_1e14_per_cm2": {"Ga": 5.44, "Mo": 1.81}, "method": "Learned potentials made this structure. NEP89 quenched the two films, and PET-MAD relaxed them, and then, with every mass set to 25 u, melted the middle of the stack at 5000 K, held it at 3200 K for 4.5 ps, cooled it to 1400 K in 9 ps and then to 100 K, and relaxed it. r²SCAN at 500 eV (PAW, Γ point, dipole correction) then relaxed it for up to 12 steps, towards 0.12 eV/Å. Atoms tagged 0 stayed where the potentials put them, and those tagged 2 moved as one body. The undoped stacks' and crystalline oxides' values were calculated beforehand in the DFT code, with the same PAW files. A threshold shift is the vacuum step of a blank, which is the same stack with a layer of HfO₂, less this stack's.", "check_against_measurements": "This method missed its check: for six elements, differences between mean shifts were 0.32 V off, where 0.25 was allowed and predicting no change gives 0.44. That supports a large change's direction, and not its size. The other quantities are unchecked. No measured shift was compared for Ga. No measured shift was compared for Mo.", "limits": "There is no silicon channel, gate metal or fixed charge, and the layer was put at the interface by hand. The potentials have no explicit long-range electrostatics. PET-MAD's energies favour large dipoles more than r²SCAN's do, so it probably exaggerates differences between layers. The slab's free faces can set its gap. The melt's height is fixed by an assumed volume for each oxide, which the added thickness mostly repeats.", "note": "This is one small glass. Its step scatters from glass to glass by 0.6 to 1.2 V, depending on the layer, so only the mean of many is a prediction. A state's shares are as the DFT code divides it among the atoms, and another division would give other shares.", "zero_of_the_shifts": "The blank only adds HfO₂ to HfO₂, which should shift nothing, yet its vacuum step lies 0.26 ± 0.05 V from that of the stack with no layer, for an unknown cause. So the zero of these shifts is unsure by about that much, and those from the blank were mostly more negative than the measured ones.", "threshold_shift_of_all_cells_V": {"mean": 0.204, "standard_error": 0.068, "cells": 126, "mean_from_the_stack_with_no_layer": 0.467}, "r2SCAN": {"vacuum_step_hafnia_less_silica_eV": -0.777, "slab_gap_eV": 2.8, "highest_filled_state_shares": {"O": 0.95, "Si": 0.0, "Hf": 0.03, "Ga": 0.02, "Mo": 0.0}, "lowest_empty_state_shares": {"O": 0.41, "Si": 0.0, "Hf": 0.03, "Ga": 0.02, "Mo": 0.53}, "threshold_shift_V": -0.85, "largest_force_left_eV_per_angstrom": 0.098, "dopants": {"Ga": {"effective_coordination_number": 4.38, "oxygen_bond_angstrom": 1.916, "share_of_its_oxygens_on_Si": 0.0, "share_of_its_oxygens_on_Hf": 0.63}, "Mo": {"effective_coordination_number": 3.83, "oxygen_bond_angstrom": 1.766, "share_of_its_oxygens_on_Si": 0.12, "share_of_its_oxygens_on_Hf": 0.25}}, "Si_O_Si_bridges": 47, "oxygens_on_one_Si": 2, "O_O_bonds": 0}, "structure_from_the_learned_potentials": {"cell_angstrom": [10.5, 10.5, 29.0], "elements": "O O O Si O Si Si Si O O O O O O Si O Si Si O O O O O O Si O Si O O Si Si Si O Si O O O Si Si O O O O O O O O Si O O O Si O Si O O O O O O Si O Si O Si O Si O Si O Si O O O O O O O Hf O O O O O O Hf Hf Hf O Hf O Hf O O Hf O O O O O O O O O O Hf O O Hf O O O O Hf O Hf Hf O O O O Hf O Hf O O Hf O O O Hf Hf O O Hf Hf Hf Hf O Hf Hf O O Hf O O Ga Ga O O O O Ga O Ga O O O Mo O O Ga Ga Mo O O O", "tags": "10100011111111100111100011000101010111110011101110101110000000100111000011211211212212221111122212121121122211221111222221211221111121222221222111111111111111111111111", "positions_angstrom": [[5.678, 7.953, 11.368], [4.009, 0.845, 5.686], [1.07, 1.485, 12.164], [4.506, 9.771, 5.801], [3.148, 3.468, 6.153], [2.521, 4.906, 6.75], [3.109, 5.015, 9.693], [9.066, 2.973, 9.199], [5.346, 10.453, 12.226], [9.537, 5.596, 10.905], [9.13, 2.501, 12.725], [10.235, 9.104, 12.169], [1.608, 5.438, 10.111], [8.161, 7.49, 12.578], [5.208, 1.566, 12.175], [4.399, 2.02, 8.046], [7.486, 9.611, 5.992], [3.99, 2.068, 9.648], [2.716, 2.009, 15.742], [2.963, 0.917, 10.226], [7.68, 9.8, 11.568], [7.993, 0.663, 5.851], [10.472, 0.589, 6.235], [8.596, 8.468, 5.578], [6.126, 9.522, 11.212], [6.935, 5.9, 10.347], [9.773, 7.464, 6.134], [3.448, 8.718, 5.09], [9.188, 4.302, 8.263], [2.476, 0.751, 11.796], [3.411, 1.947, 6.748], [8.032, 4.93, 10.982], [0.634, 7.739, 5.244], [0.021, 2.68, 11.867], [2.069, 1.305, 7.406], [2.264, 9.614, 12.016], [0.068, 4.176, 15.737], [8.807, 8.656, 11.578], [0.61, 5.538, 11.39], [7.898, 3.49, 10.205], [2.666, 6.396, 6.042], [0.243, 10.16, 8.631], [9.047, 8.366, 9.984], [3.249, 3.455, 10.027], [0.693, 4.141, 12.231], [9.349, 5.873, 6.061], [5.817, 9.902, 9.676], [1.153, 8.471, 11.646], [1.119, 8.235, 10.025], [8.902, 1.745, 8.129], [5.301, 2.042, 10.614], [9.834, 4.478, 6.774], [4.245, 5.913, 10.437], [7.749, 3.209, 13.306], [10.268, 2.625, 10.24], [1.863, 9.152, 6.93], [10.144, 7.732, 7.71], [6.03, 9.548, 5.219], [9.42, 3.087, 5.969], [0.948, 4.583, 6.923], [9.185, 1.55, 6.529], [3.348, 5.159, 8.107], [5.599, 6.766, 10.228], [7.209, 9.273, 7.555], [2.166, 7.961, 5.815], [6.384, 2.332, 12.984], [10.372, 8.619, 9.051], [7.628, 4.639, 12.522], [1.078, 0.036, 7.291], [4.611, 9.432, 7.398], [5.838, 8.989, 8.353], [5.655, 7.423, 8.741], [2.841, 1.193, 19.56], [9.525, 5.519, 17.617], [1.681, 4.228, 23.858], [6.559, 9.11, 14.284], [8.219, 7.331, 19.024], [4.12, 0.719, 23.908], [9.467, 0.677, 17.985], [6.207, 9.487, 18.556], [1.716, 2.481, 21.901], [1.536, 3.603, 17.772], [1.68, 0.728, 23.854], [6.932, 7.722, 23.859], [0.471, 0.602, 20.227], [5.557, 4.222, 22.385], [0.309, 4.224, 22.383], [8.225, 5.971, 23.483], [0.434, 4.317, 20.338], [1.239, 2.525, 19.522], [0.141, 7.445, 16.258], [2.745, 5.899, 19.938], [0.204, 7.686, 20.33], [4.122, 4.221, 23.909], [5.557, 0.72, 22.386], [9.37, 0.724, 23.91], [1.32, 6.146, 18.597], [1.718, 9.472, 21.9], [4.464, 6.095, 18.93], [9.373, 4.223, 23.908], [4.444, 0.05, 17.348], [10.17, 9.236, 18.325], [9.688, 2.475, 22.093], [1.116, 6.901, 12.194], [1.084, 0.99, 17.551], [8.224, 9.47, 23.484], [9.694, 9.476, 22.095], [4.44, 2.47, 22.095], [1.334, 9.278, 19.671], [2.991, 3.882, 20.066], [6.967, 5.973, 21.899], [9.692, 5.973, 22.089], [3.011, 7.987, 20.061], [8.567, 3.784, 16.659], [5.886, 7.736, 20.236], [9.0, 7.979, 17.146], [8.222, 2.472, 23.485], [4.442, 9.47, 22.092], [6.968, 9.467, 21.902], [6.932, 4.225, 23.855], [1.682, 7.721, 23.852], [7.684, 2.475, 19.852], [1.718, 5.969, 21.896], [7.494, 9.091, 19.933], [9.592, 2.535, 18.947], [4.442, 5.97, 22.092], [0.306, 0.726, 22.385], [5.776, 1.102, 20.294], [2.432, 8.97, 17.891], [7.282, 1.922, 17.886], [4.456, 8.358, 18.55], [4.338, 2.388, 19.775], [9.374, 7.721, 23.905], [5.808, 3.937, 20.201], [0.309, 7.722, 22.38], [5.56, 7.72, 22.385], [2.973, 5.97, 23.481], [2.972, 2.472, 23.484], [4.122, 7.72, 23.909], [9.864, 5.832, 19.586], [2.973, 9.469, 23.483], [6.966, 2.471, 21.902], [6.929, 0.721, 23.855], [6.513, 5.639, 19.288], [3.623, 1.609, 12.656], [6.959, 4.818, 17.579], [4.33, 6.245, 15.76], [0.938, 5.384, 16.889], [5.446, 6.574, 14.212], [2.484, 6.352, 15.974], [4.509, 4.388, 15.434], [8.305, 0.429, 19.786], [0.844, 2.557, 16.383], [7.793, 3.612, 14.865], [1.831, 8.104, 16.156], [7.908, 7.15, 15.548], [4.559, 2.943, 17.818], [5.651, 1.694, 15.621], [4.357, 2.749, 16.097], [8.114, 9.883, 16.93], [8.249, 4.587, 19.942], [2.663, 0.123, 16.768], [6.325, 0.373, 17.248], [6.974, 7.505, 14.078], [9.521, 1.943, 16.359], [4.928, 7.562, 16.827], [2.189, 9.629, 15.319]]}, "structure_after_r2SCAN": {"cell_angstrom": [10.5, 10.5, 29.0], "elements": "O O O Si O Si Si Si O O O O O O Si O Si Si O O O O O O Si O Si O O Si Si Si O Si O O O Si Si O O O O O O O O Si O O O Si O Si O O O O O O Si O Si O Si O Si O Si O Si O O O O O O O Hf O O O O O O Hf Hf Hf O Hf O Hf O O Hf O O O O O O O O O O Hf O O Hf O O O O Hf O Hf Hf O O O O Hf O Hf O O Hf O O O Hf Hf O O Hf Hf Hf Hf O Hf Hf O O Hf O O Ga Ga O O O O Ga O Ga O O O Mo O O Ga Ga Mo O O O", "tags": "10100011111111100111100011000101010111110011101110101110000000100111000011211211212212221111122212121121122211221111222221211221111121222221222111111111111111111111111", "positions_angstrom": [[5.722, 7.854, 11.372], [4.009, 0.845, 5.686], [1.148, 1.413, 12.078], [4.506, 9.771, 5.801], [3.148, 3.468, 6.153], [2.521, 4.906, 6.75], [3.143, 4.972, 9.689], [9.121, 2.964, 9.184], [5.375, 10.358, 12.233], [9.6, 5.545, 10.868], [9.208, 2.33, 12.49], [10.275, 9.013, 12.187], [1.651, 5.406, 10.095], [8.249, 7.291, 12.458], [5.264, 1.468, 12.096], [4.399, 2.02, 8.046], [7.486, 9.611, 5.992], [4.01, 2.029, 9.632], [3.1, 0.963, 15.457], [3.009, 0.844, 10.168], [7.71, 9.682, 11.664], [7.993, 0.663, 5.851], [10.472, 0.589, 6.235], [8.596, 8.468, 5.578], [6.173, 9.415, 11.244], [6.973, 5.82, 10.338], [9.773, 7.464, 6.134], [3.448, 8.718, 5.09], [9.188, 4.302, 8.263], [2.543, 0.67, 11.738], [3.411, 1.947, 6.748], [8.102, 4.884, 10.98], [0.634, 7.739, 5.244], [0.129, 2.616, 11.756], [2.069, 1.305, 7.406], [2.318, 9.551, 11.982], [0.462, 3.15, 15.411], [8.85, 8.559, 11.59], [0.663, 5.484, 11.376], [7.967, 3.436, 10.219], [2.666, 6.396, 6.042], [0.243, 10.16, 8.631], [9.065, 8.356, 9.98], [3.278, 3.413, 10.032], [0.749, 4.075, 12.193], [9.349, 5.873, 6.061], [5.877, 9.843, 9.712], [1.197, 8.407, 11.65], [1.131, 8.208, 10.019], [8.902, 1.745, 8.129], [5.346, 1.954, 10.546], [9.834, 4.478, 6.774], [4.296, 5.847, 10.42], [7.875, 2.999, 13.159], [10.401, 2.637, 10.126], [1.863, 9.152, 6.93], [10.144, 7.732, 7.71], [6.03, 9.548, 5.219], [9.42, 3.087, 5.969], [0.948, 4.583, 6.923], [9.185, 1.55, 6.529], [3.348, 5.159, 8.107], [5.642, 6.704, 10.204], [7.209, 9.273, 7.555], [2.166, 7.961, 5.815], [6.469, 2.226, 12.843], [10.385, 8.614, 9.054], [7.778, 4.533, 12.543], [1.078, 0.036, 7.291], [4.611, 9.432, 7.398], [5.838, 8.989, 8.353], [5.655, 7.423, 8.741], [3.23, 0.091, 19.149], [9.888, 4.53, 17.285], [2.083, 3.071, 23.537], [6.605, 8.413, 14.445], [8.611, 6.244, 18.752], [4.522, -0.438, 23.587], [9.836, -0.412, 17.653], [6.566, 8.355, 18.199], [2.118, 1.324, 21.581], [1.881, 2.508, 17.476], [2.082, -0.429, 23.534], [7.335, 6.565, 23.538], [0.885, -0.544, 19.901], [5.96, 3.065, 22.064], [0.711, 3.068, 22.062], [8.628, 4.814, 23.162], [0.844, 3.212, 20.015], [1.631, 1.415, 19.196], [0.501, 6.381, 15.894], [3.122, 4.753, 19.608], [0.599, 6.544, 20.013], [4.525, 3.064, 23.588], [5.959, -0.437, 22.065], [9.772, -0.433, 23.59], [1.71, 5.042, 18.249], [2.12, 8.316, 21.58], [4.835, 4.982, 18.618], [9.775, 3.066, 23.587], [4.831, -0.982, 16.992], [10.552, 8.128, 17.994], [10.091, 1.319, 21.772], [1.179, 6.835, 12.182], [1.416, -0.104, 17.164], [8.626, 8.314, 23.163], [10.096, 8.319, 21.774], [4.843, 1.314, 21.774], [1.714, 8.142, 19.336], [3.397, 2.742, 19.766], [7.37, 4.816, 21.578], [10.094, 4.816, 21.768], [3.382, 6.855, 19.723], [8.926, 2.831, 16.437], [6.268, 6.601, 19.92], [9.382, 6.879, 16.851], [8.625, 1.316, 23.165], [4.844, 8.313, 21.772], [7.371, 8.31, 21.581], [7.334, 3.068, 23.534], [2.084, 6.564, 23.531], [8.08, 1.353, 19.551], [2.12, 4.812, 21.575], [7.844, 8.002, 19.598], [9.98, 1.405, 18.675], [4.845, 4.814, 21.772], [0.708, -0.431, 22.064], [6.14, -0.082, 19.987], [2.82, 7.892, 17.542], [7.618, 0.814, 17.616], [4.822, 7.232, 18.222], [4.742, 1.248, 19.441], [9.776, 6.564, 23.584], [6.213, 2.796, 19.897], [0.711, 6.565, 22.059], [5.963, 6.563, 22.065], [3.375, 4.813, 23.16], [3.374, 1.315, 23.163], [4.524, 6.563, 23.588], [10.257, 4.723, 19.279], [3.376, 8.312, 23.162], [7.368, 1.314, 21.582], [7.331, -0.436, 23.534], [6.884, 4.556, 19.059], [3.687, 1.542, 12.586], [7.327, 3.799, 17.337], [4.664, 5.216, 15.397], [1.323, 4.379, 16.514], [5.636, 5.855, 13.863], [2.835, 5.329, 15.618], [4.843, 3.384, 15.101], [8.7, -0.697, 19.467], [1.174, 1.515, 16.07], [8.046, 3.099, 14.734], [2.18, 7.078, 15.8], [8.168, 6.321, 15.224], [4.936, 1.916, 17.504], [6.044, 0.731, 15.283], [4.73, 1.739, 15.785], [8.5, 8.818, 16.624], [8.656, 3.468, 19.604], [3.048, -0.913, 16.435], [6.699, -0.737, 16.884], [7.103, 6.892, 13.931], [9.826, 0.968, 16.077], [5.308, 6.462, 16.512], [2.576, 8.592, 14.97]]}, "run_times": ["melt and quench of 2 cells with the learned potential PET-MAD, 64 runs (167 atoms): 2,276 to 6,122 s each on 4 vCPUs (AMD EPYC, Intel Xeon).", "r²SCAN relaxation, 128 runs (167 atoms): 87 to 890 s each on 16 vCPUs (AMD EPYC, Intel Xeon).", "HSE06 single point, 4 runs (167 atoms): 673 to 1,024 s each on 16 vCPUs (AMD EPYC, Intel Xeon)."]}